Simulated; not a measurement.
{"formula": "BN", "crystal": "cubic BN", "space_group": "F-43m", "property": "how much a point defect lowers the lattice thermal conductivity", "of": {"defect": "P on B's site", "site": "4a (0, 0, 0)", "charge": 1, "unpaired_electrons": 1, "guest's_distance_from_that_site_in_r²SCAN_Å": 0.2, "masses_amu": {"P": 31.0, "B": 10.8}, "1e20_per_cm3_as_percent_of_the_atoms": 0.059}, "series": ["Defects on B's site in cubic BN, at a charge of +1, as scatterers of heat", "P on B's site in cubic BN, at each charge, as a scatterer of heat", "P on B's site in different crystals, at a charge of +1, as a scatterer of heat"], "method": {"programs": "VASP 6.6.1 for the forces, phono3py 4.13 for three-phonon scattering and the Boltzmann equation, FourPhonon 1.3 for four-phonon scattering, and our own scripts for the sum over the three lowest branches, isotope scattering (by Tamura's formula), relaxations, force constants and T-matrix", "steps": ["The defect's spin and starting structure were taken from a separate search of ours in VASP, among several structures. By that search's energies in r²SCAN, set against HSE06's band edges, this is its stable charge for Fermi levels from 4.31 to 4.59 eV above the valence-band top, in a gap of 5.79 eV.", "It was relaxed in r²SCAN in supercells of 64 and 216 sites, and from r²SCAN's structure in HSE06 and in PBEsol in 64, each at that method's own lattice constants, in a uniform background charge, with its spin held. Since one k-point can distort a defect in the small supercell, r²SCAN relaxed it there with 4 symmetric ones, and the force that one alone then leaves was taken out of the other two methods' relaxations. Its distances and stretching constants are given for the large supercell in r²SCAN, and for the small one in the other two. ", "In each of those, force constants were calculated for the guest and its first neighbours, and for any far-moved or spin-bearing atoms and their neighbours, by moves of ±0.02 Å, with symmetry used for equivalent atoms. In r²SCAN's small supercell that was done for the nearest 17 atoms, out to about the second neighbours, and every method takes the outer ones' part from there. HSE06 and PBEsol take the change from the small supercell to the large one from r²SCAN. Further out, to about 7 Å, the change in the force constants comes from the defect's strain and the pure crystal's third-order constants.", "Each phonon's rate of scattering is the T-matrix's, which holds to all orders for one defect in an endless crystal (after Mingo and others, 2010). It's averaged over the defect's orientations, multiplied by the concentration, and added to the phonon's other rates. A rate that is given for a frequency is a weighted mean over the phonons within about 12% of it, each scaled to it as the fourth power (or within about 20% and as the square, for the pure crystal's). So near a sharp resonance it can be far from the rate at that very frequency. Mass and bonds interfere, so their separate parts don't add up to the whole. A resonance here is a frequency at which one scattering channel's phase shift rises through an odd multiple of π/2, where that channel scatters as strongly as it can. It may be sharp or very broad, and is counted only if the shift goes on by at least 0.1π before it falls back. The shifts are found with the crystal's spectrum smoothed over about 0.2% of its highest frequency, so a resonance that needs a sharper feature of that spectrum, such as a flat band's edge, isn't counted. In 200 tests on coarser grids of frequencies and wavevectors, 96% gave the same result within 3%. In the others the lowest resonance moved by up to 60%, or was found on only one grid.", "The pure crystal was relaxed in each method, at 0 K and with no thermal expansion. HSE06's was relaxed in r²SCAN with the hybrid's change in the forces and stress added, as found in a supercell of 64 atoms.", "Its harmonic force constants come from moving each atom by ±0.02 Å, in r²SCAN in a supercell of 216 atoms. HSE06's and PBEsol's are those, plus the method's own difference from r²SCAN in 64 atoms. Each supercell has one k-point, away from Γ, and a cutoff of 420 eV. The dipoles' long-range part has VASP's Born charges in PBEsol, and the electronic permittivity in r²SCAN from our DFT code. It's multiplied by 0.97 in HSE06 and 0.83 in PBEsol, as fitted to their distant force constants.", "Its third- and fourth-order constants were fitted to the forces in small, randomly shaken supercells, in r²SCAN and in PBEsol. HSE06 has no fit of its own. It takes r²SCAN's, with the third order multiplied by 1.06, the ratio of the two methods' cubic forces in one shaken supercell.", "The conductivity is the lattice's alone, with three-phonon, four-phonon and natural isotope scattering, and is a mean over directions unless one is named. Relaxation times were summed over a mesh of 29,791 wavevectors, except in the three lowest branches, which our own script summed over 6,000 distinct ones that crowd towards Γ. There the three- and four-phonon rates are interpolated, with the three-phonon ones near Γ calculated on meshes two and four times as fine. For longer waves than were calculated, both are taken to fall as the square of the frequency. What the full solution of the Boltzmann equation adds to the relaxation times' result was taken from a mesh of 9,261 wavevectors, and the tunnelling between branches was added."], "known_error": "This method missed our pass mark against measurements at 300 K. For 11 impurities that give few free carriers, r²SCAN's added thermal resistivity is typically off by a factor of 1.6, either way, where the mark was 1.5. The worst three are off by 2.5 to 3, and the conductivity itself typically by 22%. Of 21 pairs of their samples that differ clearly, 15 are in the right order. A twelfth impurity gave no result. It's much worse for dopants that give free carriers. For five in Si, 3C-SiC and GaN, the measured added resistivity is typically four times r²SCAN's, and can be far more, probably because the carriers' own scattering is left out. So these values aren't those of a crystal with that many free carriers. The change in the force constants is cut off beyond the nearest atoms, in every method alike. Against r²SCAN's own forces for a frozen sound wave, on ten dopants, that put the bonds' part of the scattering off by about 10% in the middle of the acoustic band, and by a typical factor of 1.5 (2.7 at worst) at the lowest frequencies tested, either way. Against published calculations of 12 defects, r²SCAN's added resistivity is within 40% for nine. For three shallow dopants it's about two to four times smaller than theirs, which we haven't explained."}, "results": {"r²SCAN": {"mean_conductivity_at_300_K_without_free_carriers_W_per_m_K": {"pure": 788, "1e17 per cm³": 787, "1e18 per cm³": 775, "1e19 per cm³": 688, "1e20 per cm³": 428, "1e21 per cm³": 184}, "defects_per_cm3_that_lower_it_by": {"a tenth": 7.4e+18, "half": 1.3e+20}, "with_1e20_defects_per_cm3": {"fall_at_300_K_percent": 46, "added_thermal_resistivity_at_300_K_m_K_per_kW": 1.1, "conductivity_at_300_K_with_part_of_the_scattering_W_per_m_K": {"the change of mass alone": 462, "the change of the bonds alone": 558}, "other_conductivities_W_per_m_K": {"at 200 K": {"pure": 1530, "with_defects": 826}, "at 400 K": {"pure": 588, "with_defects": 336}, "at 600 K": {"pure": 414, "with_defects": 265}, "with boundaries that limit free paths to 20 nm, at 300 K": {"pure": 67.5, "with_defects": 56.0}, "with boundaries that limit free paths to 100 nm, at 300 K": {"pure": 216, "with_defects": 139}, "with boundaries that limit free paths to 1000 nm, at 300 K": {"pure": 535, "with_defects": 274}}, "below_which_half_of_the_heat_is_carried_by_relaxation_times_at_300_K": {"frequency_THz": {"pure": 11}, "free_path_nm": {"pure": 270}}, "mean_scattering_rates_of_phonons_at_300_K_per_ns": {"3 THz": {"by_the_defects": 0.11, "by_their_mass_alone": 0.062, "by_their_bonds_alone": 0.046, "in_the_pure_crystal": 5.4}, "4 THz": {"by_the_defects": 0.36, "by_their_mass_alone": 0.21, "by_their_bonds_alone": 0.15, "in_the_pure_crystal": 9.0}, "6 THz": {"by_the_defects": 2.2, "by_their_mass_alone": 1.4, "by_their_bonds_alone": 0.84, "in_the_pure_crystal": 19}, "8 THz": {"by_the_defects": 9.9, "by_their_mass_alone": 6.9, "by_their_bonds_alone": 3.1, "in_the_pure_crystal": 27}, "12 THz": {"by_the_defects": 170, "by_their_mass_alone": 110, "by_their_bonds_alone": 27, "in_the_pure_crystal": 39}, "16 THz": {"by_the_defects": 130, "by_their_mass_alone": 84, "by_their_bonds_alone": 77, "in_the_pure_crystal": 69}}}, "lowest_resonance": {"frequency_THz": 13}, "the_guest's_neighbours": [{"to": "3 N", "distance_Å": 1.65, "stretching_constant_eV_per_Å2": 22.3}, {"to": "1 N", "distance_Å": 1.75, "stretching_constant_eV_per_Å2": 8.9}], "B's_neighbours_in_the_pure_crystal": [{"to": "4 N", "distance_Å": 1.56, "stretching_constant_eV_per_Å2": 9.3}], "principal_stiffnesses_against_moving_that_atom_alone_eV_per_Å2": {"P": [32.3, 54.7, 54.7], "B in the pure crystal": [33.1, 33.1, 33.1]}}, "HSE06": {"mean_conductivity_at_300_K_without_free_carriers_W_per_m_K": {"pure": 879, "1e17 per cm³": 877, "1e18 per cm³": 864, "1e19 per cm³": 766, "1e20 per cm³": 474, "1e21 per cm³": 204}, "defects_per_cm3_that_lower_it_by": {"a tenth": 7.2e+18, "half": 1.3e+20}, "with_1e20_defects_per_cm3": {"fall_at_300_K_percent": 46, "added_thermal_resistivity_at_300_K_m_K_per_kW": 0.97, "conductivity_at_300_K_with_part_of_the_scattering_W_per_m_K": {"the change of mass alone": 513, "the change of the bonds alone": 630}, "other_conductivities_W_per_m_K": {"at 200 K": {"pure": 1720, "with_defects": 920}, "at 400 K": {"pure": 651, "with_defects": 371}, "at 600 K": {"pure": 460, "with_defects": 293}, "with boundaries that limit free paths to 20 nm, at 300 K": {"pure": 69.4, "with_defects": 57.9}, "with boundaries that limit free paths to 100 nm, at 300 K": {"pure": 226, "with_defects": 146}, "with boundaries that limit free paths to 1000 nm, at 300 K": {"pure": 579, "with_defects": 294}}, "below_which_half_of_the_heat_is_carried_by_relaxation_times_at_300_K": {"frequency_THz": {"pure": 11}, "free_path_nm": {"pure": 310}}, "mean_scattering_rates_of_phonons_at_300_K_per_ns": {"3 THz": {"by_the_defects": 0.1, "by_their_mass_alone": 0.059, "by_their_bonds_alone": 0.043, "in_the_pure_crystal": 4.7}, "4 THz": {"by_the_defects": 0.34, "by_their_mass_alone": 0.2, "by_their_bonds_alone": 0.14, "in_the_pure_crystal": 8.4}, "6 THz": {"by_the_defects": 2.1, "by_their_mass_alone": 1.3, "by_their_bonds_alone": 0.78, "in_the_pure_crystal": 16}, "8 THz": {"by_the_defects": 9.4, "by_their_mass_alone": 6.3, "by_their_bonds_alone": 2.8, "in_the_pure_crystal": 23}, "12 THz": {"by_the_defects": 160, "by_their_mass_alone": 100, "by_their_bonds_alone": 23, "in_the_pure_crystal": 35}, "16 THz": {"by_the_defects": 120, "by_their_mass_alone": 85, "by_their_bonds_alone": 74, "in_the_pure_crystal": 65}}}, "lowest_resonance": {"frequency_THz": 13}, "the_guest's_neighbours": [{"to": "3 N", "distance_Å": 1.64, "stretching_constant_eV_per_Å2": 24.4}, {"to": "1 N", "distance_Å": 1.74, "stretching_constant_eV_per_Å2": 10.5}], "B's_neighbours_in_the_pure_crystal": [{"to": "4 N", "distance_Å": 1.56, "stretching_constant_eV_per_Å2": 10.5}], "principal_stiffnesses_against_moving_that_atom_alone_eV_per_Å2": {"P": [33.4, 56.7, 56.7], "B in the pure crystal": [34.8, 34.8, 34.8]}}, "PBEsol": {"mean_conductivity_at_300_K_without_free_carriers_W_per_m_K": {"pure": 844, "1e17 per cm³": 842, "1e18 per cm³": 828, "1e19 per cm³": 729, "1e20 per cm³": 442, "1e21 per cm³": 188}, "defects_per_cm3_that_lower_it_by": {"a tenth": 6.7e+18, "half": 1.2e+20}, "with_1e20_defects_per_cm3": {"fall_at_300_K_percent": 48, "added_thermal_resistivity_at_300_K_m_K_per_kW": 1.1, "conductivity_at_300_K_with_part_of_the_scattering_W_per_m_K": {"the change of mass alone": 493, "the change of the bonds alone": 587}, "other_conductivities_W_per_m_K": {"at 200 K": {"pure": 1640, "with_defects": 848}, "at 400 K": {"pure": 626, "with_defects": 349}, "at 600 K": {"pure": 436, "with_defects": 275}, "with boundaries that limit free paths to 20 nm, at 300 K": {"pure": 69.5, "with_defects": 57.5}, "with boundaries that limit free paths to 100 nm, at 300 K": {"pure": 225, "with_defects": 142}, "with boundaries that limit free paths to 1000 nm, at 300 K": {"pure": 566, "with_defects": 279}}, "below_which_half_of_the_heat_is_carried_by_relaxation_times_at_300_K": {"frequency_THz": {"pure": 11}, "free_path_nm": {"pure": 290}}, "mean_scattering_rates_of_phonons_at_300_K_per_ns": {"3 THz": {"by_the_defects": 0.12, "by_their_mass_alone": 0.065, "by_their_bonds_alone": 0.051, "in_the_pure_crystal": 5.2}, "4 THz": {"by_the_defects": 0.39, "by_their_mass_alone": 0.23, "by_their_bonds_alone": 0.17, "in_the_pure_crystal": 9.2}, "6 THz": {"by_the_defects": 2.5, "by_their_mass_alone": 1.5, "by_their_bonds_alone": 0.94, "in_the_pure_crystal": 17}, "8 THz": {"by_the_defects": 13, "by_their_mass_alone": 7.4, "by_their_bonds_alone": 3.4, "in_the_pure_crystal": 23}, "12 THz": {"by_the_defects": 180, "by_their_mass_alone": 120, "by_their_bonds_alone": 31, "in_the_pure_crystal": 37}, "16 THz": {"by_the_defects": 120, "by_their_mass_alone": 79, "by_their_bonds_alone": 85, "in_the_pure_crystal": 69}}}, "lowest_resonance": {"frequency_THz": 11}, "the_guest's_neighbours": [{"to": "3 N", "distance_Å": 1.65, "stretching_constant_eV_per_Å2": 23.2}, {"to": "1 N", "distance_Å": 1.74, "stretching_constant_eV_per_Å2": 10.4}], "B's_neighbours_in_the_pure_crystal": [{"to": "4 N", "distance_Å": 1.56, "stretching_constant_eV_per_Å2": 10.0}], "principal_stiffnesses_against_moving_that_atom_alone_eV_per_Å2": {"P": [29.9, 52.8, 52.8], "B in the pure crystal": [33.0, 33.0, 33.0]}}}, "agreement": "At 300 K, 1e20 of these defects per cm³ lower the mean conductivity by 46% in r²SCAN, 46% in HSE06 and 48% in PBEsol. So the methods agree closely on the added resistivity, whose largest value is 1.11 times the smallest. Beside that of the B that it replaces, the guest's mean stiffness is 43% higher in r²SCAN, 41% higher in HSE06 and 37% higher in PBEsol. In every method the change of mass alone scatters more than that of the bonds. The lowest resonance is at 13 THz in r²SCAN, 13 THz in HSE06 and 11 THz in PBEsol.", "structure": {"host": {"cell_in_Å": {"r²SCAN": {"a": 3.613}, "HSE06": {"a": 3.597}, "PBEsol": {"a": 3.607}}, "sites_in_r²SCAN": [["B", "4a", 0.0, 0.0, 0.0], ["N", "4c", 0.25, 0.25, 0.25]], "starting_structure": "a measured one from the Crystallography Open Database"}, "the_guest's_place_in_r²SCAN_as_fractions_of_the_cell": [0.968, 0.032, 0.032], "nearby_atoms_in_r²SCAN_in_Å_from_the_guest_with_x_along_a_and_y_in_the_plane_of_a_and_b": [["P", 0.0, 0.0, 0.0], ["N", 1.14, 0.84, 0.84], ["N", -0.84, -1.14, 0.84], ["N", -0.84, 0.84, -1.14], ["N", 1.01, -1.01, -1.01], ["B", -1.72, 1.72, -0.11], ["B", -1.72, -0.11, 1.72], ["B", 0.11, 1.72, 1.72], ["B", 1.99, 1.73, -0.13], ["B", -1.73, -1.99, -0.13], ["B", -1.73, -0.13, -1.99], ["B", 0.13, 1.73, -1.99], ["B", 1.99, -0.13, 1.73], ["B", 0.13, -1.99, 1.73], ["B", 1.94, -1.94, -0.09], ["B", 0.09, -1.94, -1.94], ["B", 1.94, -0.09, -1.94]]}, "notes": {"on all the methods": ["These values are for this defect alone, spread at random, with no clusters or precipitates. The higher concentrations may be far more than the crystal can dissolve.", "A charged defect comes with free carriers or with other defects that balance its charge, and their own scattering is left out, as is any heat that carriers conduct. For a shallow dopant, the free carriers can scatter more than the dopant does.", "The charge's pull on the ions is included only within the supercell. In 16 tests in r²SCAN, carrying it on to 11 Å by Coulomb's law typically raised the added resistivity by about 10% (from −4 to +21%), so it's probably a little low here, unless other charges screen that pull. The rates at the lowest frequencies typically rose by half, and at most nearly threefold, while some others fell. In 56 more tests it moved the lowest resonance by over 10% in about a tenth, and at most by a factor of two.", "Scattering by the defect's spin, or by its hopping between equivalent distortions, is left out.", "Spin–orbit coupling is left out.", "In r²SCAN, the added resistivity at 1e20 per cm³ changes by 1.4% without the finest mesh of wavevectors, by relaxation times, and by 5.7% if the second neighbours' own force constants come from the strain alone.", "The pure crystal's own force constants and scattering rates were calculated once beforehand, in 86 core-hours, which the runs below leave out.", "VASP prints its BRMIX warning once in a charged cell's first, rough run, since that starts from neutral atoms' density. That one is harmless."]}, "run_times": ["r²SCAN relaxation in VASP, 2 runs (64 to 216 atoms): 283 to 894 s each on 32 vCPUs (Intel Xeon).", "r²SCAN relaxation in VASP (64 atoms): 46 s on 16 vCPUs (AMD EPYC).", "r²SCAN force constants in VASP (64 atoms): 689 s on 16 vCPUs (AMD EPYC).", "the change in the force constants, and the supercell's stability, 4 runs: 1 to 2 s each on 4 vCPUs (AMD EPYC).", "r²SCAN force constants in VASP, 3 runs (216 atoms): 1,423 to 1,500 s each on 32 vCPUs (AMD EPYC).", "the T-matrix, and the Boltzmann equation in phono3py, 3 runs: 262 to 378 s each on 16 vCPUs (AMD EPYC, Intel Xeon).", "the scattering's phase shifts, for any resonances, 3 runs: 89 to 100 s each on 16 vCPUs (AMD EPYC).", "HSE06 relaxation in VASP (64 atoms): 276 s on 16 vCPUs (AMD EPYC).", "HSE06 single point, with the orbitals' phases, in VASP (64 atoms): 116 s on 16 vCPUs (Intel Xeon).", "HSE06 force constants in VASP (64 atoms): 1,868 s on 16 vCPUs (AMD EPYC).", "PBEsol relaxation in VASP (64 atoms): 52 s on 16 vCPUs (Intel Xeon).", "PBEsol force constants in VASP (64 atoms): 317 s on 16 vCPUs (AMD EPYC)."]}